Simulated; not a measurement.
{"formula": "YGeSi", "space_group": "Cmcm", "property": "orbital make-up of the electronic states", "method": {"name": "r²SCAN, with Löwdin's projections of the states", "program": "our DFT code", "known_error": "In our tests on 61 crystals, our DFT code and VASP agreed within 0.05 eV on a centre and 1 point on a share nine times in ten, but another choice of orbitals often changes a share by 10 to 60% of itself, and typically moves a centre by 0.1 eV, or by 0.3 for an early metal's d and 0.7 for a metal's p."}, "notes": ["Our DFT code projects the states on free atoms' orbitals, made orthogonal by Löwdin's method, and our own script averages over energy, so counts and shares are approximate.", "A shell's centre is the mean energy of the middle 80% of its filled states, over all its element's atoms, and its marks are the means around their 10% and 90% points. Its count includes its share of the bonds, so a formally empty shell has one too.", "Energies are from the Fermi level, and states are counted down to −17 eV. A shell may have gaps between its marks, so its centre is a mean and needn't be a level. Weight in a distant band can pull a mark far out, and the centre too.", "Densities of states are of both spins, and are converged to about 5%, except beside narrow peaks and in dips. Those at the Fermi level are averaged over about 0.1 eV, so beside a steep edge they take in its tail.", "The rest of the states lies in shells that aren't named, such as most elements' outer s, or in no orbital, as between the atoms. Most metals' empty p shells aren't projected on, so their neighbours' counts and shares take in part of that weight.", "The d shell of Y is wide enough to take in part of the neighbours' states, so its weight in the filled states and at the Fermi level can be too high."], "values": {"filled_shells": {"Y 4d": {"electrons_per_atom": 2.2, "centre_eV": -2.26, "lower_mark_eV": -7.7, "upper_mark_eV": -0.3}, "Ge 4s": {"electrons_per_atom": 1.4, "centre_eV": -7.9, "lower_mark_eV": -10.6, "upper_mark_eV": -3.6}, "Ge 4p": {"electrons_per_atom": 2.7, "centre_eV": -2.39, "lower_mark_eV": -7.5, "upper_mark_eV": -0.5}, "Si 3p": {"electrons_per_atom": 2.9, "centre_eV": -2.9, "lower_mark_eV": -7.0, "upper_mark_eV": -0.8}}, "states_at_the_fermi_level_per_eV_per_atom": 0.41, "mean_states_per_eV_per_atom_in_ranges_from_the_fermi_level": {"−1.5 to 0 eV": 0.63, "−0.3 to 0 eV": 0.51, "0 to 0.3 eV": 0.35, "0 to 1.5 eV": 0.27}, "shares_at_the_fermi_level_percent": {"Y 4d": 43, "Ge 4p": 34, "Si 3p": 17, "Ge 4s": 3, "the rest": 4}, "states_at_the_fermi_level_per_eV_per_atom_of_its_element": {"Y 4d": 0.53, "Ge 4s": 0.033, "Ge 4p": 0.43, "Si 3p": 0.21}}, "structure": {"cell": {"a": 3.943, "b": 16.675, "c": 3.814}, "sites": [["Y", "4c", 0, 0.1053, 0.25], ["Ge", "4c", 0, 0.7453, 0.25], ["Si", "4c", 0, 0.4584, 0.25]], "relaxed_in": "r²SCAN", "starting_structure": "a calculated one from the Alexandria database"}, "ground_state": {"method": "r²SCAN", "program": "our DFT code", "energy_above_hull_meV_per_atom": 68, "magnetic_order": "none"}, "notes_on_the_results": {"notes": ["Within 1.5 eV of the Fermi level the density of states, per eV and atom and averaged over about 0.1 eV, is highest (0.80) at −0.80 eV. Within 1.5 eV of the Fermi level it is lowest (0.20) at +0.85 eV."]}, "run_times": {"this_property": ["Our DFT code, r²SCAN single point with density of states (6 atoms, 9×9×9 k-mesh, 17×17×17 k-mesh for the density of states): 18 s on 16 vCPUs (Intel Xeon)."]}}